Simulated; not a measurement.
{"formula": "Ag5F8", "space_group": "C2/m", "property": "phonon spectrum", "method": {"name": "harmonic phonons by finite displacements in r²SCAN", "program": "Our DFT code for the forces and phonopy 4.13 for the interpolation, with our own scripts for the force constants and sums", "known_error": "In our tests of r²SCAN, 11 of 136 crystals with a measured structure had an imaginary mode, and in 7 crystals whose lowest mode was at 20i to 73i cm⁻¹, VASP's lay within 9 cm⁻¹ of it."}, "notes": ["The force constants are from frozen waves at 6 distinct wavevectors, on a superlattice that is at least 11 Å across.", "The electrons are smeared by 0.15 eV, which weakens any anomaly that comes from the Fermi surface.", "The zone's boundary is listed only where a wave doubles the cell.", "The forces are those of its calculated ferrimagnetic order at 0 K.", "The k-points can move a metal's low modes far: in our tests a denser mesh raised one by half in one metal, and made a large imaginary one real in another.", "The spectrum is that of this magnetic state, and weak moments that the real metal lacks could hide an instability.", "The dispersion's lines are in the reciprocal axes of the conventional cell, and run from Γ up to the wave that doubles the primitive cell. A point with * is interpolated, which is least sure for the lowest branches, and can make a real mode imaginary.", "A negative frequency is an imaginary one.", "Wavevectors q are in the reciprocal axes of the conventional cell.", "The remaining notes are on the crystal's structure and ground state.", "Without a U, r²SCAN can turn an insulating oxide or halide with moments into a metal.", "r²SCAN can give a metal moments that are too large, or that the real one lacks, and can choose the wrong order."], "caution": "Some of these results are doubtful; see the notes after them.", "values": {"has_imaginary_modes": true, "most_imaginary_frequency_cm-1": -144, "most_imaginary_at": "q = (1, 0, 1/2)", "highest_frequency_cm-1": 503, "optical_frequencies_at_gamma_cm-1": [-144, 37, 47, 50, 53, 59, 79, 82, 84, 100, 106, 108, 120, 124, 132, 139, 150, 153, 158, 167, 187, 205, 214, 232, 232, 257, 266, 269, 269, 282, 283, 284, 380, 408, 456, 490], "frequencies_at_zone_boundary_cm-1": {"q = (1, 0, 1/2)": [-144, 22, 24, 30, 36, 51, 58, 60, 62, 62, 71, 75, 78, 82, 107, 120, 130, 133, 141, 142, 145, 162, 176, 189, 205, 206, 219, 237, 261, 263, 265, 277, 278, 280, 283, 382, 407, 458, 491], "q = (0, 0, 1/2)": [-143, 28, 30, 31, 32, 54, 55, 56, 72, 80, 81, 86, 98, 103, 107, 114, 123, 131, 135, 152, 157, 162, 174, 190, 192, 214, 220, 235, 252, 259, 264, 275, 279, 279, 283, 383, 408, 456, 490], "q = (1, 0, 0)": [-140, 6, 28, 29, 32, 38, 42, 57, 62, 69, 69, 76, 85, 89, 93, 113, 125, 134, 139, 152, 162, 163, 177, 198, 201, 202, 219, 232, 265, 268, 269, 274, 284, 288, 290, 377, 406, 457, 492], "q = (1/2, 1/2, 0)": [26, 29, 36, 47, 55, 62, 75, 76, 81, 83, 92, 95, 107, 112, 113, 117, 130, 138, 144, 155, 159, 163, 168, 172, 199, 199, 220, 226, 232, 248, 262, 262, 298, 302, 336, 383, 409, 460, 492], "q = (1/2, 1/2, 1/2)": [32, 36, 39, 43, 48, 55, 65, 70, 81, 86, 94, 96, 99, 106, 110, 115, 119, 147, 153, 154, 157, 160, 171, 174, 189, 194, 230, 235, 236, 242, 263, 278, 297, 301, 336, 373, 411, 458, 493]}, "dispersion_cm-1": {"(ζ, 0, 0)": {"ζ = 0": [-144, 0, 0, 0, 37, 47, 50, 53, 59, 79, 82, 84, 100, 106, 108, 120, 124, 132, 139, 150, 153, 158, 167, 187, 205, 214, 232, 232, 257, 266, 269, 269, 282, 283, 284, 380, 408, 456, 490], "ζ = 1/2*": [-142, 8, 28, 28, 44, 45, 54, 57, 61, 71, 77, 82, 91, 95, 101, 114, 128, 130, 139, 154, 159, 161, 174, 185, 204, 205, 218, 236, 259, 265, 268, 273, 280, 285, 297, 383, 395, 444, 502], "ζ = 1": [-140, 6, 28, 29, 32, 38, 42, 57, 62, 69, 69, 76, 85, 89, 93, 113, 125, 134, 139, 152, 162, 163, 177, 198, 201, 202, 219, 232, 265, 268, 269, 274, 284, 288, 290, 377, 406, 457, 492]}, "(0, ζ, 0)": {"ζ = 0": [-144, 0, 0, 0, 37, 47, 50, 53, 59, 79, 82, 84, 100, 106, 108, 120, 124, 132, 139, 150, 153, 158, 167, 187, 205, 214, 232, 232, 257, 266, 269, 269, 282, 283, 284, 380, 408, 456, 490], "ζ = 1/2*": [29, 34, 40, 41, 51, 59, 72, 79, 85, 88, 90, 95, 97, 107, 110, 113, 116, 145, 149, 150, 156, 164, 171, 179, 196, 205, 216, 227, 228, 246, 263, 279, 299, 304, 354, 371, 401, 451, 503], "ζ = 1": [-140, 6, 28, 29, 32, 38, 42, 57, 62, 69, 69, 76, 85, 89, 93, 113, 125, 134, 139, 152, 162, 163, 177, 198, 201, 202, 219, 232, 265, 268, 269, 274, 284, 288, 290, 377, 406, 457, 492]}, "(0, 0, ζ)": {"ζ = 0": [-144, 0, 0, 0, 37, 47, 50, 53, 59, 79, 82, 84, 100, 106, 108, 120, 124, 132, 139, 150, 153, 158, 167, 187, 205, 214, 232, 232, 257, 266, 269, 269, 282, 283, 284, 380, 408, 456, 490], "ζ = 1/4*": [-143, 16, 17, 28, 42, 43, 51, 57, 63, 74, 82, 94, 97, 103, 106, 120, 123, 131, 137, 151, 155, 159, 171, 185, 202, 214, 226, 234, 255, 260, 266, 273, 279, 284, 284, 381, 408, 456, 490], "ζ = 1/2": [-143, 28, 30, 31, 32, 54, 55, 56, 72, 80, 81, 86, 98, 103, 107, 114, 123, 131, 135, 152, 157, 162, 174, 190, 192, 214, 220, 235, 252, 259, 264, 275, 279, 279, 283, 383, 408, 456, 490]}}, "density_of_states": {"bin_width_cm-1": 40, "percent_of_modes": [7, 17, 16, 13, 10, 9, 10, 5, 2, 5, 0, 3, 3], "percent_imaginary": 1.8}, "mean_frequency_cm-1": null, "zero_point_energy_meV_per_atom": null, "vibrational_entropy_J_per_K_mol_atoms": null, "isochoric_heat_capacity_J_per_K_mol_atoms": null}, "structure": {"cell": {"a": 9.536, "b": 7.139, "c": 7.922, "beta": 132.01}, "sites": [["Ag", "2a", 0, 0, 0], ["Ag", "4h", 0, 0.2364, 0.5], ["Ag", "4i", 0.4184, 0, 0.0947], ["F", "4i", 0.205, 0, 0.6801], ["F", "4i", 0.3366, 0, 0.3155], ["F", "8j", 0.0498, 0.2052, 0.8643]], "relaxed_in": "r²SCAN", "starting_structure": "a calculated one from the Alexandria database"}, "ground_state": {"method": "r²SCAN", "program": "our DFT code", "energy_above_hull_meV_per_atom": 55, "magnetic_order": "ferrimagnetic", "kind_of_order_is_decided_in_this_method": false}, "notes_on_the_results": {"notes": ["The imaginary modes weren't calculated again with more k-points, although too few can make one where the bands are steep.", "There are imaginary modes at 4 of the 6 wavevectors that were calculated. The lowest calculated mode is 144i cm⁻¹ at q = (1, 0, 1/2). It has 99% of its kinetic energy on F, and moves the atoms mostly along b. F moves furthest. So in r²SCAN the crystal would distort at 0 K, but that functional can invent such a mode in a magnetic metal. In our test it gave a stable ferromagnet (hcp Co) a mode of about 250i cm⁻¹ in two codes, where PBEsol has a real one at 266 cm⁻¹.", "The sums over the modes don't count as values, since they need every mode to be real. With every imaginary mode, which is 1.8% of all, taken as a real one of the same size, the sums over the zone give a mean frequency of 177 cm⁻¹, a zero-point energy of 32.8 meV per atom, and at 298 K an entropy of 36.4 and a heat capacity of 23.0 J/(K·mol of atoms). The lowest gap in the spectrum runs from 411 to 444 cm⁻¹.", "It's calculated as a metal, without LO–TO splitting, so if the real crystal has a gap, the top of each band of modes may be too low.", "The remaining notes are on the crystal's structure and ground state.", "The crystal's relaxation moved far from the starting structure.", "Started from a learned potential's guess instead, DFT relaxes the crystal into another form, with space group C2/m and 14.94 Å³ per atom, which is 21 meV per atom lower, and which the energy above the hull doesn't count.", "The magnetic order is undecided, since the lowest states are too close to rank with confidence."]}, "run_times": {"this_property": ["Our DFT code, r²SCAN single point, 106 runs (spin-polarised): from 23 s (13 atoms, 256 k-points) to 2.5 min (26 atoms, 128 k-points) on 16 vCPUs (AMD EPYC), summing to 2.7 h.", "phonopy, phonon spectrum and thermal properties from given force constants (13 atoms): 2 s on 4 vCPUs (AMD EPYC).", "phonopy, phonon density of states from given force constants (13 atoms): 1 s on 4 vCPUs (AMD EPYC).", "phonopy, phonon dispersion from given force constants (13 atoms): 2 s on 4 vCPUs (AMD EPYC).", "Together these used 44 vCPU-hours."]}}